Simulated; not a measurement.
{"series": "A molecule parts over two of the surface's atoms (the etchant: HCl; the surface: hydroxylated monoclinic ZrO₂(001), with 7.5 bridging OH per nm²; the atoms to which its halves are drawn: Zr and OH)", "what_changes": "the proton's relay", "about": "These values are gathered from the members' own records, and the series may have further members that aren't given here. A pair of members is compared in the methods that have both. The methods disagree on it if two put it in opposite orders, each by more than any stated margin, and it's otherwise too close to tell if one is within that margin. Signs are counted likewise. A percentage is null where the mean size is within the margin. Agreement between methods doesn't show that they're right.", "quantities": [{"quantity": "the reaction energy, in eV", "methods_and_checks": ["Plane-wave PAW DFT on slabs in VASP 6.6.1, with no zero-point terms. A learned potential proposed the structures, r²SCAN+rVV10 converged them, and any other method is a single point on those. This sort of step hasn't been checked against measurements. Where 17 saddles from the same search were set against experiments, mostly for small molecules on silicon and metals, r²SCAN+rVV10's energy from the gas was off by 0.38 eV on average (70% of their mean size), and too low in 16. These checks, and any counts of repeated searches, are from calculations in our DFT code, another code. The quickest 26 of 28 steps that were searched afresh in both codes had the same sort of outcome, though in one a search found only a part of the path. Their r²SCAN+rVV10 barriers and other energies differed by a mean 0.018 eV (under 2%), and by at most 0.05 eV but for two reaction energies (0.13 and 0.28 eV), whose searches probably found different products. The other 2 weren't compared. RPBE has no dispersion term, so can put a state that dispersion binds, as it does a large adsorbed molecule, far too high. The methods' agreement is therefore also counted without it. A relay comes back unchanged, so it can't change this energy. Any differences here only show which forms of the surface and the product each case's search found."], "members": [{"member": "H₂O", "note": "It's to the lowest product found, which is at another bond or site than the path. The path's own is +0.22 eV in r²SCAN+rVV10. r²SCAN+rVV10 chose that product, and in RPBE the record's other one is lower.", "r²SCAN+rVV10": 0.01, "HSE06-D3(BJ)": -0.11, "rev-vdW-DF2": 0.01, "RPBE": 0.07}, {"member": "none", "note": "It's to the lowest product found, which is at another bond or site than the path. The path's own is +0.23 eV in r²SCAN+rVV10. r²SCAN+rVV10 chose that product, and in RPBE the record's other one is lower.", "r²SCAN+rVV10": 0.01, "HSE06-D3(BJ)": -0.11, "rev-vdW-DF2": 0.02, "RPBE": 0.07}], "agreement": {"margin": 0.03, "all methods but RPBE": {"on_each_member's_sign": {"agree": 0, "disagree": 0, "too_close_to_tell": 2}, "on_each_pair's_order": {"agree": 0, "disagree": 0, "too_close_to_tell": 1}}, "all methods": {"on_each_member's_sign": {"agree": 0, "disagree": 2}, "on_each_pair's_order": {"agree": 0, "disagree": 0, "too_close_to_tell": 1}}, "HSE06-D3(BJ) against r²SCAN+rVV10": {"on_each_member's_sign": {"agree": 0, "disagree": 0, "too_close_to_tell": 2}, "on_each_pair's_order": {"agree": 0, "disagree": 0, "too_close_to_tell": 1}, "mean_difference": -0.12, "mean_absolute_difference_as_percent_of_the_mean_size": null, "mean_absolute_difference_in_changes_between_members_as_percent_of_their_mean_size": null}, "rev-vdW-DF2 against r²SCAN+rVV10": {"on_each_member's_sign": {"agree": 0, "disagree": 0, "too_close_to_tell": 2}, "on_each_pair's_order": {"agree": 0, "disagree": 0, "too_close_to_tell": 1}, "mean_difference": 0.005, "mean_absolute_difference_as_percent_of_the_mean_size": null, "mean_absolute_difference_in_changes_between_members_as_percent_of_their_mean_size": null}, "RPBE against r²SCAN+rVV10": {"on_each_member's_sign": {"agree": 0, "disagree": 0, "too_close_to_tell": 2}, "on_each_pair's_order": {"agree": 0, "disagree": 0, "too_close_to_tell": 1}, "mean_difference": 0.06, "mean_absolute_difference_as_percent_of_the_mean_size": null, "mean_absolute_difference_in_changes_between_members_as_percent_of_their_mean_size": null}}}]}